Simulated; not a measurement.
{"formula": "Cu2RuO5", "space_group": "C2/m", "property": "Bader charges", "method": {"name": "r²SCAN+U (U = 3 eV on Cu), with Bader's analysis of the density", "program": "our DFT code", "known_error": "In our tests on over 100 crystals, our DFT code's and VASP's mean charges of an element differed by 0.01 e in the median, and by about 0.3 e at most, in perchlorates, where our DFT code's match a calculation with all the electrons."}, "notes": ["Sites are numbered by element in the order of the structure's list, and are given only where an element's atoms differ by 0.05 e or more.", "A Bader charge is not an oxidation state: in a salt it's usually smaller, and in an alloy it also counts how the atoms share the space.", "Our own script averages the atoms' charges, and gives any maximum of the density on a bond between two like atoms of a non-metal or metalloid to those atoms.", "The remaining notes are on the crystal's structure and ground state.", "r²SCAN+U can choose the wrong magnetic order, or give one to a crystal that really has none.", "Where Cu is beyond divalent, the gap and the moments can be false: r²SCAN with a U gave both to LaCuO₃, whose films are paramagnetic metals (Wang et al., arXiv:2504.07369, 2025)."], "caution": "The crystal's structure or ground state is in some doubt; see the notes after the results.", "values": {"mean_charges_e": {"Cu": 1.25, "Ru": 2.13, "O": -0.93}, "charges_of_unlike_sites_e": {"O1": -1.09, "O2": -0.9, "O3": -0.83, "O4": -0.9}, "mean_basin_volumes_Å3": {"Cu": 9.8, "Ru": 12.5, "O": 14.4}}, "structure": {"cell": {"a": 9.565, "b": 6.36, "c": 8.159, "beta": 121.28}, "sites": [["Cu", "4e", 0.25, 0.25, 0], ["Cu", "4i", 0.0532, 0, 0.1981], ["Ru", "4i", 0.3957, 0, 0.6829], ["O", "4i", 0.1545, 0, 0.0343], ["O", "4i", 0.2606, 0, 0.4338], ["O", "4i", 0.3082, 0, 0.8239], ["O", "8j", 0.0324, 0.2792, 0.7547]], "relaxed_in": "r²SCAN+U (U = 3 eV on Cu)", "starting_structure": "a calculated one from the Open Quantum Materials Database"}, "ground_state": {"method": "r²SCAN+U", "program": "our DFT code", "energy_above_hull_meV_per_atom": 90, "magnetic_order": "antiferromagnetic"}, "notes_on_the_results": {"notes": ["The remaining notes are on the crystal's structure and ground state.", "The crystal has moments on Ru, which has no U, and in our tests on such compounds the gap in r²SCAN+U was typically a third of HSE06's.", "The ground state leaves out spin–orbit coupling, which is strong on Ru, and can change or remove the moments, and with them the order and any gap."]}, "run_times": {"this_property": ["Our DFT code, r²SCAN+U single point with Bader charges (32 atoms, 96 k-points, spin-polarised): 53 s on 16 vCPUs (AMD EPYC)."]}}